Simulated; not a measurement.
{"formula": "KLiZrO3", "space_group": "Cmcm", "property": "electric field gradients and quadrupole couplings", "method": {"name": "r²SCAN", "program": "dft", "known_error": "In our tests on 74 crystals, 83 quadrupole couplings of various elements lay typically 10% from the measured ones, and within 25% four times in five, though small ones can be far off."}, "notes": ["The gradients are for atoms at rest. Vzz is the tensor's principal value of largest size. A coupling is the size of eQVzz/h, for the isotope's tabulated quadrupole moment Q (Stone, IAEA, INDC(NDS)-0833, 2021). A site's number counts its element's sites in the structure's order.", "The remaining notes are on the crystal's structure and ground state.", "The gap in r²SCAN is typically 20 to 30% too narrow, by our tests."], "caution": "Some of these results are doubtful; see the notes after them.", "structure": {"cell": {"a": 3.271, "b": 11.852, "c": 8.4}, "sites": [["K", "4c", 0, 0.2732, 0.25], ["Li", "4c", 0, 0.553, 0.25], ["Zr", "4a", 0, 0, 0], ["O", "4c", 0, 0.9684, 0.25], ["O", "8f", 0, 0.3903, 0.5446]], "relaxed_in": "r²SCAN", "starting_structure": "a calculated one from the Alexandria database"}, "values": {"sites": {"K": {"Vzz_1e21_V_per_m2": 3.27, "asymmetry": 0.32, "isotope": "39K", "quadrupole_coupling_size_MHz": 4.77, "highest_NQR_line_MHz": 2.42}, "Li": {"Vzz_1e21_V_per_m2": -0.125, "asymmetry": 0.64, "Vzz_axis": "along c", "isotope": "7Li", "quadrupole_coupling_size_MHz": 0.121, "highest_NQR_line_MHz": 0.065}, "Zr": {"Vzz_1e21_V_per_m2": 8.31, "asymmetry": 0.87, "isotope": "91Zr", "quadrupole_coupling_size_MHz": 35.4, "highest_NQR_line_MHz": 9.55}, "O1": {"Vzz_1e21_V_per_m2": -0.89, "asymmetry": 0.55, "isotope": "17O", "quadrupole_coupling_size_MHz": 0.551, "highest_NQR_line_MHz": 0.157}, "O2": {"Vzz_1e21_V_per_m2": -0.44, "asymmetry": 0.18, "isotope": "17O", "quadrupole_coupling_size_MHz": 0.275, "highest_NQR_line_MHz": 0.082}}}, "ground_state": {"method": "r²SCAN", "program": "dft", "energy_above_hull_meV_per_atom": 18, "magnetic_order": "none"}, "notes_on_the_results": {"notes": ["Where the asymmetry is near 1, Vzz's sign and axis say little."]}, "run_times": {"this_property": ["r²SCAN single point with electric field gradients (12 atoms, 288 k-points): 13 s on 4 vCPUs (Intel Xeon)."]}}